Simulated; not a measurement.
{"formula": "InAlS2", "space_group": "C2/m", "property": "relaxed structure and formation energy", "method": {"name": "r²SCAN+rVV10", "program": "dft"}, "notes": ["A learned potential took the relaxation's first steps, and DFT finished it. No distortion of lower symmetry was looked for, except any that an order of spins or orbitals brings, so the crystal may be unstable against one.", "The hull is built from a list of measured and predicted phases of these elements, in the same method. Most of those were relaxed by a learned potential and then loosely by DFT, which in a few left the potential's cell as it was.", "A label such as S1 counts that element's sites, in the structure's order.", "The formation energy is relative to fcc In, fcc Al and orthorhombic S₈."], "caution": "Some of these results are doubtful; see the notes after them.", "structure": {"cell": {"a": 6.123, "b": 12.305, "c": 5.89, "beta": 119.08}, "sites": [["In", "4g", 0, 0.1948, 0], ["Al", "4i", 0.4801, 0, 0.736], ["S", "4h", 0, 0.3599, 0.5], ["S", "4i", 0.1812, 0, 0.8548]], "relaxed_in": "r²SCAN+rVV10", "before_relaxation": {"source": "a calculated one from the Alexandria database", "space_group": "P-1", "cell": {"a": 5.911, "b": 6.274, "c": 7.16, "alpha": 104.1, "beta": 102.11, "gamma": 117.82}, "sites": [["In", "2i", 0.1933, 0.1829, 0.3755], ["Al", "2i", 0.2543, 0.517, 0.0002], ["S", "2i", 0.1357, 0.6358, 0.2703], ["S", "2i", 0.3315, 0.1905, 0.9999]]}}, "values": {"formation_energy_eV_per_atom": -0.931, "energy_above_hull_meV_per_atom": 78, "cohesive_energy_eV_per_atom": 4.07, "band_gap_eV": 0.76, "gap_is_direct": false, "least_direct_gap_eV": 1.27, "density_g_per_cm3": 3.53, "volume_Å3_per_atom": 24.24, "magnetic_order": "none", "dimensions_of_bonding": 3, "is_polar": false, "nearest_neighbours_Å": {"Al–S": 2.25, "In–S": 2.94}, "neighbours": {"In": "4 S (2 at 2.94 and 2 at 3.12 Å) and 2 In at 3.35 Å [InS₄, all to one side, with angles of 71, 76, 83 and 155°; 2 more S at 3.58 Å]", "Al": "4 S (2 at 2.25, 1 at 2.26 and 1 at 2.29 Å) [AlS₄ tetrahedron, angles 97 to 119°]", "S1": "2 Al at 2.25 Å (80° apart) and 2 In at 3.12 Å", "S2": "2 Al at 2.26 and 2.29 Å (83° apart) and 2 In at 2.94 Å"}, "shortest_distances_of_other_pairs_Å": {"Al–Al": 2.91, "In–Al": 3.67}, "lowest_mixture_of_other_formulas": [{"formula": "Al2S3", "space_group": "I4_1/amd", "share_of_atoms": 0.625, "formation_energy_eV_per_atom": -1.26, "structure_is_from": "the Materials Project"}, {"formula": "InS", "space_group": "Pnnm", "share_of_atoms": 0.25, "formation_energy_eV_per_atom": -0.706, "structure_is_from": "the Materials Project"}, {"formula": "In", "share_of_atoms": 0.125}], "energy_above_that_mixture_meV_per_atom": 33}, "notes_on_the_results": {"notes": ["The crystal's relaxation began in space group P-1 with 8 atoms in the primitive cell, and ended within 0.03 Å of the higher symmetry of space group C2/m.", "Through its 4 S, In shares edges with 1 In and 2 Al, and corners with 2 In (In–S–In 155°) and 4 Al. Through its 4 S, Al shares edges with 2 In and 2 Al, and corners with 4 In.", "The crystal lies 78 meV per atom above another structure of this formula, one from OQMD in space group I4/mcm. That structure has a formation energy of −1.009 eV per atom and 22.3 Å³ per atom, and is listed with 8 atoms in its primitive cell. On its own mesh of k-points, that structure's gap is zero in r²SCAN+rVV10.", "No moments survive from a start with parallel spins.", "The band gap is indirect, from the zone-boundary point k = (0, 0, 0.5) to the zone-boundary point k = (0, 1, 0.5). The least direct gap lies at a point near k = (0, 0.83, 0.5). Here k is in the reciprocal axes of the conventional cell.", "At its size, the gap in r²SCAN+rVV10 is typically 20 to 40% too narrow, by our tests, and can be under half the real one."], "on_the_method": {"known_error": "On compounds with a large volume per atom in our tests, it missed measured formation enthalpies by 0.06 eV per atom and volumes by 1.7% on average. Its competing phases and elements may have used any of our builds. Put on one zero, their energies agreed within 0.13 meV per atom in nine of ten, but about one magnetic run in fifty ended in another state."}}, "run_times": {"relaxation_and_ground_state": ["The learned potential PET-MAD, first guess at the structure, which DFT may not use (8 atoms): 39 s on 4 vCPUs (AMD EPYC).", "r²SCAN+rVV10 single point (8 atoms, 48 k-points, spin-polarised): 15 s on 4 vCPUs (AMD EPYC).", "r²SCAN+rVV10 relaxation, 3 runs (8 atoms): from 10 s (48 k-points, 11 steps) to 17 s (120 k-points, 9 steps) on 16 vCPUs (AMD EPYC), summing to 42 s.", "r²SCAN+rVV10 single point with band energies, 3 runs (8 atoms, 150 k-points): from 6 s (bands at 83 k-points) to 10 s (bands at 380 k-points) on 16 vCPUs (AMD EPYC), summing to 23 s.", "Together these used 21 vCPU-minutes."]}}